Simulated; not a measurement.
{"step": "H in the O vacancy + H on a nearby anion → the vacancy + H₂, in a cell of charge +2", "site": "a vacancy of O", "place": "2.9 Å into the amorphous In₃GaZn₂O₈ from interface 1, amorphous In₃GaZn₂O₈ under amorphous HfO₂", "stack": "amorphous HfO₂ on amorphous In₃GaZn₂O₈", "series": ["the reactions of one O vacancy (at O227, a vacancy of O) in a stack of amorphous HfO₂ on amorphous In₃GaZn₂O₈, by the reagent", "the step H in the O vacancy + H on a nearby anion → the vacancy + H₂, in a cell of charge +2, at the O vacancy of amorphous In₃GaZn₂O₈ in a stack of amorphous HfO₂ on amorphous In₃GaZn₂O₈, by its depth at interface 1, amorphous In₃GaZn₂O₈ under amorphous HfO₂", "H in the O vacancy + H on a nearby anion → the vacancy + H₂, in a cell of charge +2, at the vacancy that O227 leaves in a stack of amorphous HfO₂ on amorphous InGa₃Zn₂O₈, and in stacks made from the same glass, by the channel's share of In among In and Ga"], "model": "The clean cell has 260 atoms and is 11.0 × 11.0 Å in the plane. It repeats 14 Å of amorphous In₃GaZn₂O₈ and 12 Å of amorphous HfO₂, with no vacuum. The periodic stack has 14 Å of amorphous In₃GaZn₂O₈ and 12 Å of amorphous HfO₂, with two abrupt interfaces and no hydrogen. Both glasses were melted and quenched together, with walls to keep their cations from mixing, on the learned potential NEP89, and then annealed on the learned potential PET-MAD, while a restraint kept the layers from polarising along the normal. This one was chosen from 8 that r²SCAN relaxed, by their energies, gaps, built-in fields and odd coordinations. It was quenched as InGaZnO₄, and In then replaced half of the Ga, evenly in depth and on the sites with more neighbours. r²SCAN aged it by keeping whichever of 812 local disturbances lowered it, and relaxed its atoms and its period at a fixed area. The glass rearranged on that replacement, with atoms moving by up to 2.3 Å, so a site may have other neighbours than in the InGaZnO₄ stack. The disorder of so small a cell leaves a built-in field of about 0.4 V/nm in the amorphous In₃GaZn₂O₈, in r²SCAN. It is one model of many possible local structures.", "method": "Plane-wave PAW DFT in our DFT code, with waves that fade out about a cutoff of 510 eV and end at 561, the one k-point (¼, ¼, ¼) and 0.01 eV of Gaussian smearing. A model of springs sketched routes for this step, with its possible partners and the sides from which they meet. A learned potential followed those, and proposed 4 routes. The meta-GGA r²SCAN took a single point at each one's top, and relaxed the ends of the lowest 3, with all atoms free in a fixed lattice. It ran a climbing-image nudged elastic band of five inner images on 1 of them. The screened hybrid HSE06 then relaxed that route's ends and band again. The values in the double range-separated hybrid HISS are single points on HSE06's structures. A charge's periodic images are removed by this study's own solution of Komsa and Pasquarello's model for layered dielectrics. A band edge is the bulk's in the same functional, lined up by the potential in its layer. Every functional's start, top and end were solved with a search for lower electronic states. This is one step at one site of one model, and another mechanism can be lower. The energies have no vibrations, tunnelling or temperature.", "known_errors": "Against 10 measured activation energies of H₂'s reaction with dangling bonds and of the H's loss, with zero-point terms, HSE06 was 0.35 eV off on average (16% of their size). That missed our marks, but beat predicting no change between like cases. The others' mean misses were: HISS 0.36 eV (17%), r²SCAN 0.39 eV (18%). At the Si and Ge of a channel, its barriers counted from H₂ in the gas were on average 0.33 eV too low (21%), and its energies to free an H atom 0.48 eV too high (18%). Some of the measured barriers count from H₂ dissolved in the oxide, which could move that first error by 0.1 eV (6%) either way. Those are all in Si, SiGe, SiC or SiO₂, and no other material's, passivant's or step's energy was checked. In 162 cases drawn at random, a wider search from another seed found a top over 0.1 eV lower in r²SCAN for 11, by up to 1.05 eV (65% of its barrier). In 124 cases, VASP's r²SCAN barrier on the same structures differed by 0.01 eV on average (0.9%).", "notes": ["In r²SCAN the program warned that an end may lie above its minimum, which would make the barrier from it too low.", "In r²SCAN the path passes a well of at least 0.23 eV, so it is more than one step, and only one of its tops was climbed.", "The two paths differ in whether Hf170–O229 and In34–O95 change, so some of the functionals' spread may come from that."], "conventions": "The reaction energy is the end's less the start's. Each is this route's own local minimum, with the reactants or the products side by side, and their lowest form can lie well under it. Atoms keep their numbers in the clean stack, but for added ones and the site's own H, which follow those, and z runs across the layers. Each near atom is given in one periodic image, so a bond may cross the cell's edge. An IAO charge is an atom's charge in our DFT code's intrinsic atomic orbitals. This thin cell's gap is wider than the bulk's, so it can hold a carrier on atoms that it would leave in a thick layer.", "bonds_in_HSE06": {"broken": ["In21–H261", "In26–H261", "O109–Hf147", "Hf170–O229", "O251–H262"], "formed": ["In21–O109", "H261–H262"]}, "barrier_eV": {"HSE06": 0.81, "HISS": 0.91, "r²SCAN": 0.74}, "reverse_barrier_eV": {"HSE06": 0.5, "HISS": 0.58, "r²SCAN": 0.51}, "reaction_energy_eV": {"HSE06": 0.32, "HISS": 0.33, "r²SCAN": 0.23}, "agreement_of_the_functionals": {"spread_of_the_barrier": "0.17 eV, or 21% of HSE06's barrier", "all_give_the_reaction_energy_one_sign": true}, "paths": {"HSE06": {"distance_along_it_angstrom": [0.0, 0.94, 1.71, 2.35, 3.31, 4.23, 4.67], "uncorrected_energy_eV": [0.0, 0.21, 0.03, 0.23, 0.85, 0.4, 0.37], "lengths_angstrom": {"Ga12–H261": [2.51, 2.59, 2.5, 2.73, 3.09, 2.71, 2.59], "In21–O109": [3.94, 3.13, 2.24, 2.22, 2.21, 2.13, 2.13], "In21–H261": [1.87, 1.99, 2.54, 2.38, 2.14, 2.38, 2.4], "In26–H261": [1.99, 1.94, 1.83, 1.92, 2.39, 2.43, 2.45], "O109–Hf147": [2.28, 3.06, 3.49, 3.48, 3.46, 3.41, 3.4], "Hf170–O229": [2.48, 2.52, 2.57, 2.83, 2.88, 2.85, 2.83], "O251–H262": [1.02, 1.01, 1.01, 0.98, 1.21, 1.97, 2.22], "H261–H262": [2.42, 2.36, 2.38, 1.91, 1.01, 0.76, 0.75]}}, "r²SCAN": {"distance_along_it_angstrom": [0.0, 0.9, 1.76, 2.47, 3.4, 4.12, 4.87], "uncorrected_energy_eV": [0.0, 0.19, -0.04, 0.19, 0.78, 0.37, 0.27], "lengths_angstrom": {"Ga12–H261": [2.49, 2.57, 2.32, 2.69, 3.06, 2.81, 2.57], "Ga20–H261": [2.66, 2.69, 2.66, 2.71, 2.68, 2.59, 2.79], "In21–O109": [3.89, 3.1, 2.2, 2.22, 2.22, 2.14, 2.14], "In21–H261": [1.89, 2.02, 2.68, 2.43, 2.17, 2.36, 2.42], "In26–H261": [1.98, 1.94, 1.84, 1.91, 2.34, 2.42, 2.44], "In34–O95": [2.48, 2.47, 2.36, 2.49, 2.76, 2.88, 2.88], "O109–Hf147": [2.28, 3.02, 3.49, 3.46, 3.44, 3.4, 3.38], "O251–H262": [1.03, 1.02, 1.02, 0.98, 1.2, 1.85, 2.28], "H261–H262": [2.45, 2.38, 2.52, 1.94, 1.03, 0.76, 0.75]}}}, "hydrogen's_vibrations_in_r²SCAN": {"moving_atoms_with_all_others_held": ["H261", "H262"], "harmonic_modes_per_cm": {"start": [722, 918, 1140, 1247, 1447, 2319], "top": ["932i", 650, 707, 1257, 1493, 1643], "end": [313, 511, 562, 718, 849, 4204]}, "zero_point_energy_to_add_eV": {"barrier": {"H": -0.127, "D": -0.09}, "reverse_barrier": {"H": -0.087, "D": -0.062}, "reaction_energy": {"H": -0.039, "D": -0.028}}}, "rates": {"about": "Estimates as (kT/h) exp(−barrier/kT), with any zero-point term above, and with no entropy or tunnelling. They are for atoms that already lie as at that end, so the supply of a reactant isn't in them. A barrier under 0.15 eV has none, nor has a path with no top between its ends, or an end that is held or that lies over a dip. The isotope ratio is from the harmonic partition functions of the modes above. An error of 0.1 eV is a factor of 18 at 125 °C, and of 6 at 400 °C.", "forward at 125 °C": {"log10_per_second": {"HSE06": 4.3, "HISS": 3.0, "r²SCAN": 5.2}, "spread_in_decades": 2.2, "rate_over_that_with_D_for_every_moving_H": 2.9}, "forward at 400 °C": {"log10_per_second": {"HSE06": 8.0, "HISS": 7.3, "r²SCAN": 8.6}, "spread_in_decades": 1.3, "rate_over_that_with_D_for_every_moving_H": 1.9}, "reverse at 125 °C": {"log10_per_second": {"HSE06": 7.7, "HISS": 6.7, "r²SCAN": 7.6}, "spread_in_decades": 1.0, "rate_over_that_with_D_for_every_moving_H": 3.1}, "reverse at 400 °C": {"log10_per_second": {"HSE06": 10.1, "HISS": 9.5, "r²SCAN": 10.0}, "spread_in_decades": 0.6, "rate_over_that_with_D_for_every_moving_H": 2.4}}, "electrons_in_HSE06": {"gap of amorphous In₃GaZn₂O₈, eV": 2.26, "start": {"iao_charges": {"H261": -0.24, "H262": 0.36, "Ga12": 1.06, "Ga20": 1.03, "In21": 1.1, "In26": 1.16, "O251": -0.74}, "localised orbitals over the valence edge of amorphous In₃GaZn₂O₈": [{"eV": 4.19, "spin": "both", "filling": 0.0, "largest_shares": {"In21": 0.14, "O82": 0.04, "O213": 0.04, "O85": 0.04}}]}, "top": {"iao_charges": {"H261": -0.23, "H262": 0.26, "Ga12": 1.08, "Ga20": 1.03, "In21": 1.12, "In26": 1.21, "O251": -0.77}, "localised orbitals over the valence edge of amorphous In₃GaZn₂O₈": [{"eV": -0.55, "spin": "both", "filling": 1.0, "largest_shares": {"H261": 0.2, "O85": 0.14, "O251": 0.11, "O121": 0.05}}]}, "end": {"iao_charges": {"H261": 0.04, "H262": 0.05, "Ga12": 1.06, "Ga20": 1.02, "In21": 1.15, "In26": 1.2, "O251": -0.83}}}, "ends_in_HSE06": {"start": [{"atom": "H261", "bonds_angstrom": {"In21": 1.872, "In26": 1.988}, "bond_angles_degrees": [130.1]}, {"atom": "H262", "bonds_angstrom": {"O251": 1.02}}, {"atom": "Ga12", "bonds_angstrom": {"O212": 1.84, "O112": 1.846, "O196": 1.851, "O95": 1.867}, "bond_angles_degrees": [94.3, 95.2, 105.0, 109.4, 117.6, 127.8]}, {"atom": "Ga20", "bonds_angstrom": {"O83": 1.875, "O197": 1.928, "O112": 1.962, "O218": 1.964, "O82": 1.981}}, {"atom": "In21", "bonds_angstrom": {"H261": 1.872, "O85": 2.014, "O237": 2.11, "O82": 2.164, "O213": 2.202}}, {"atom": "In26", "bonds_angstrom": {"H261": 1.988, "O95": 2.052, "O105": 2.124, "O251": 2.16, "O191": 2.205, "O211": 2.3}}, {"atom": "O251", "bonds_angstrom": {"H262": 1.02, "Ga19": 1.922, "In26": 2.16, "In29": 2.364}, "bond_angles_degrees": [96.3, 97.9, 99.3, 110.4, 113.9, 136.8]}], "end": [{"atom": "H261", "bonds_angstrom": {"H262": 0.753}}, {"atom": "H262", "bonds_angstrom": {"H261": 0.753}}, {"atom": "Ga12", "bonds_angstrom": {"O112": 1.84, "O212": 1.84, "O95": 1.842, "O196": 1.844}, "bond_angles_degrees": [96.1, 101.6, 102.3, 110.7, 113.8, 128.3]}, {"atom": "Ga20", "bonds_angstrom": {"O83": 1.875, "O197": 1.928, "O218": 1.959, "O112": 1.971, "O82": 1.984}}, {"atom": "In21", "bonds_angstrom": {"O85": 2.061, "O109": 2.131, "O237": 2.145, "O213": 2.222, "O82": 2.275}}, {"atom": "In26", "bonds_angstrom": {"O95": 2.018, "O251": 2.051, "O105": 2.095, "O191": 2.189, "O211": 2.3}}, {"atom": "O251", "bonds_angstrom": {"Ga19": 1.874, "In26": 2.051, "In29": 2.187}, "bond_angles_degrees": [100.5, 101.4, 129.4]}]}, "near_atoms_in_HSE06_angstrom": {"start": {"H262": [-0.66, 0.71, 0.26], "H261": [0.9, -1.1, -0.12], "O251": [-1.28, 0.25, -0.41], "In26": [-0.85, -1.85, -0.7], "O213": [0.09, 1.63, 1.18], "O197": [1.21, 1.08, -1.85], "In21": [1.35, -0.16, 1.44], "O85": [-0.09, -1.07, 2.52], "In33": [0.81, 2.7, -0.41], "In29": [-0.78, 0.93, -2.62], "Ga19": [-2.84, 1.33, -0.1], "Zn41": [-1.95, -0.81, 2.35], "O82": [2.98, 0.74, 0.34], "O211": [-0.39, -1.23, -2.86], "Ga20": [2.81, 0.06, -1.51], "O191": [-2.37, -2.11, 0.88], "O76": [-2.67, 0.99, 1.98], "O95": [0.27, -3.55, -0.48], "O112": [2.29, -1.73, -2.12], "O121": [-2.83, 1.5, -2.06], "O237": [2.9, -1.45, 2.05], "Ga12": [2.03, -3.16, -0.99], "O104": [-2.46, 3.04, 0.56], "O105": [-2.55, -2.45, -1.82], "O250": [-4.34, 0.24, -0.13], "Zn60": [1.99, 2.83, 3.13], "In15": [4.56, -0.58, 1.03], "O109": [3.69, 2.05, 3.7], "O218": [4.5, -0.86, -1.08], "Zn47": [-1.52, -2.77, -3.51], "O83": [3.69, 0.97, -2.9], "O212": [3.06, -3.68, 0.44], "O229": [-1.96, 1.91, 4.5], "O196": [2.25, -4.74, -1.93], "In23": [2.82, 5.09, -0.05], "Hf170": [-0.06, 3.05, 5.61], "Hf147": [4.36, 4.12, 3.03]}, "top, those over 0.1 Å from the start": {"H262": [0.0, 0.0, 0.0], "H261": [0.84, -0.53, 0.17], "O251": [-1.09, 0.22, -0.48], "O213": [0.3, 1.97, 1.46], "O197": [1.26, 1.15, -1.93], "In21": [1.62, 0.23, 2.01], "O85": [0.02, -0.92, 2.6], "Ga19": [-2.66, 1.27, -0.08], "O95": [0.35, -3.36, -0.3], "O112": [2.25, -1.67, -2.05], "O250": [-4.24, 0.26, -0.18], "Zn60": [1.9, 2.88, 3.11], "O109": [2.95, 1.22, 3.47], "O229": [-2.25, 1.81, 4.4], "Hf170": [-0.07, 3.13, 5.73], "Hf147": [4.44, 4.3, 2.93]}, "end, those over 0.1 Å from the start": {"H262": [0.9, -0.48, -0.06], "H261": [1.13, -1.09, 0.31], "O251": [-1.15, 0.23, -0.54], "In26": [-0.96, -1.8, -0.74], "O213": [0.32, 1.94, 1.47], "In21": [1.67, 0.33, 2.17], "O85": [0.07, -0.92, 2.53], "In33": [0.72, 2.62, -0.38], "Ga19": [-2.66, 1.25, -0.1], "Zn41": [-1.82, -0.78, 2.33], "O95": [0.34, -3.28, -0.29], "Zn60": [1.9, 2.98, 3.12], "O109": [3.0, 1.31, 3.52], "O229": [-2.21, 1.84, 4.41], "Hf170": [-0.06, 3.14, 5.72], "Hf147": [4.45, 4.33, 2.93]}}, "run_times": ["r²SCAN relaxation in our DFT code (260 atoms): 135 s on 16 vCPUs (AMD EPYC).", "r²SCAN single point with a search for lower states in our DFT code, 4 runs (260 to 261 atoms): 182 to 552 s each on 32 vCPUs (AMD EPYC, Intel Xeon).", "sketches of the reaction's routes from a model of springs: 8 s on 2 vCPUs (AMD EPYC).", "searches for saddles and their ends with a learned potential, and not DFT (261 atoms): 26 s on one shared H100.", "r²SCAN single point in our DFT code, 4 runs (261 atoms): 75 to 135 s each on 16 vCPUs (AMD EPYC, Intel Xeon).", "r²SCAN relaxation of a reaction's end in our DFT code, 6 runs (261 atoms): 185 to 387 s each on 16 vCPUs (AMD EPYC, Intel Xeon).", "r²SCAN elastic band in our DFT code (261 atoms): 1,372 s on 32 vCPUs (Intel Xeon).", "HSE06 relaxation in our DFT code (260 atoms): 35 s on one H200.", "HSE06 single point with a search for lower states in our DFT code (260 atoms): 1,199 s on 32 vCPUs (AMD EPYC).", "HSE06 relaxation of a reaction's end in our DFT code, 2 runs (261 atoms): 23 to 24 s each on one H200.", "HSE06 elastic band in our DFT code (261 atoms): 137 s on one H200.", "HSE06 single point with a search for lower states in our DFT code, 3 runs (261 atoms): 62 to 66 s each on one H200.", "HISS single point with a search for lower states in our DFT code, 3 runs (261 atoms): 87 to 108 s each on one H200.", "HISS single point with a search for lower states in our DFT code (260 atoms): 1,479 s on 32 vCPUs (AMD EPYC).", "r²SCAN displacements of hydrogen in our DFT code, 3 runs (261 atoms): 463 to 697 s each on 16 vCPUs (AMD EPYC, Intel Xeon)."]}